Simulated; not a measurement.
{"formula": "KBiCdBr6", "space_group": "P-31c", "property": "refractive index and optical absorption", "method": {"name": "r²SCAN with spin–orbit coupling, by independent particles, with the shift that would give HSE06's gap without the coupling, and without excitons, local fields or phonons", "program": "dft", "known_error": "In our tests it missed 15 measured gaps of compounds of Tl, Pb or Bi by 0.4 eV on average, mostly too low, and eight refractive indices were 4% too high."}, "notes": ["Each transition is smeared by 0.1 eV, which limits how well an onset is placed.", "The remaining notes are on the crystal's structure and ground state.", "Without spin–orbit coupling, the gap in r²SCAN+rVV10 of a compound of Pb, Bi or Po can be far wider than the real one, as it is in PbTe and Bi₂Te₃.", "With spin–orbit coupling a gap in r²SCAN+rVV10 is usually too narrow, so it needn't be nearer the real one than the gap without."], "structure": {"cell": {"a": 7.257, "c": 13.783}, "sites": [["K", "2b", 0, 0, 0], ["Bi", "2c", "1/3", "2/3", 0.25], ["Cd", "2d", "2/3", "1/3", 0.25], ["Br", "12i", 0.0097, 0.3731, 0.6315]], "relaxed_in": "r²SCAN+rVV10", "starting_structure": "a calculated one from the Alexandria database"}, "values": {"refractive_index_at_long_wavelengths": 2.02, "electronic_permittivity": 4.1, "refractive_index_at_589_nm": 2.14, "refractive_index_at_589_nm_by_polarisation": {"across c": 2.16, "along c": 2.11}, "birefringence_at_long_wavelengths": 0.039, "birefringence_at_589_nm": 0.053, "abbe_number": 10, "onset_of_direct_absorption_at_1_per_μm_eV": 3.4, "onset_above_band_gap_eV": 0.05, "onset_of_direct_absorption_at_10_per_μm_eV": 3.4, "direct_absorption_at_589_nm_per_μm": 0, "efficiency_of_an_ideal_solar_cell_0.5_μm_thick_by_direct_absorption_percent": 1.7}, "ground_state": {"method": "r²SCAN+rVV10", "program": "dft", "energy_above_hull_meV_per_atom": 23, "magnetic_order": "none"}, "notes_on_the_results": {"notes": ["Every transition is moved up by 0.48 eV, which without the coupling would make the least direct gap 4.54 eV, as in HSE06. The coupling narrows r²SCAN's least direct gap by 1.14 eV, to 2.92 eV, which the shift makes 3.40 eV. It narrows r²SCAN's band gap by 1.04 eV, and the same change turns the 4.39 eV in HSE06 into 3.35 eV.", "Up to 10 eV, the mean ε₂, smoothed by 0.1 eV, has 5 peaks, of which the lowest in energy and the most prominent are 4.7 at 3.5 eV, 5.0 at 5.4 eV, 5.2 at 6.3 eV and 4.2 at 8.6 eV.", "Without the coupling, by the same functional and shift, absorption would reach 1 per μm at 4.54 eV, which is 0.15 eV above its band gap of 4.39 eV; the index at 589 nm would be 2.06; the Abbe number would be 16.6; a film's efficiency would be 0.0%."]}, "run_times": {"this_property": ["r²SCAN single point, 2 runs (18 atoms): 12 s (32 k-points) and 14 s (75 k-points) on 4 vCPUs (AMD EPYC).", "r²SCAN single point with band energies, 3 runs (18 atoms, 32 k-points): from 8 s (bands at 30 k-points) to 24 s (bands at 39 k-points) on 16 vCPUs, summing to 42 s.", "HSE06 single point with band energies (18 atoms, 12 k-points, bands at 5 k-points): 39 s on 16 vCPUs (AMD EPYC).", "r²SCAN+SOC single point with band energies (18 atoms, 32 k-points, with a search for the band edges over many further k-points): 37 s on 16 vCPUs (AMD EPYC).", "r²SCAN+SOC single point with independent-particle optics (18 atoms, 48 k-points, 1,296-point k-mesh for the optics, 386 bands): 14 min on 16 vCPUs (AMD EPYC).", "r²SCAN single point with independent-particle optics (18 atoms, 48 k-points, 1,296-point k-mesh for the optics, 193 bands): 74 s on 16 vCPUs (AMD EPYC).", "r²SCAN single point with independent-particle optics (18 atoms, 32 k-points, 193 bands, k·p interpolation between the k-points): 3.6 min on 4 vCPUs (Intel Xeon).", "Together these used 4.9 vCPU-hours."]}}